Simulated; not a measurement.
{"formula": "RuPdGa2", "space_group": "P4/mmm", "property": "Bader charges", "method": {"name": "r²SCAN, with Bader's analysis of the density", "program": "our DFT code", "known_error": "In our tests on over 100 crystals, our DFT code's and VASP's mean charges of an element differed by 0.01 e in the median, and by about 0.3 e at most, in perchlorates, where our DFT code's match a calculation with all the electrons."}, "notes": ["A Bader charge is not an oxidation state: in a salt it's usually smaller, and in an alloy it also counts how the atoms share the space.", "Our own script averages the atoms' charges, and gives any maximum of the density on a bond between two like atoms of a non-metal or metalloid to those atoms.", "Electrons between the atoms, as in an electride, count as an atom's unless the density has a maximum there."], "caution": "The crystal's structure or ground state is in some doubt; see the notes after the results.", "structure": {"cell": {"a": 4.243, "c": 3.081}, "sites": [["Ru", "1a", 0, 0, 0], ["Pd", "1c", 0.5, 0.5, 0], ["Ga", "2e", 0, 0.5, 0.5]], "relaxed_in": "r²SCAN", "starting_structure": "a calculated one from the Alexandria database"}, "values": {"mean_charges_e": {"Ru": -0.57, "Pd": -0.59, "Ga": 0.58}, "mean_basin_volumes_Å3": {"Ru": 16.7, "Pd": 16.1, "Ga": 11.3}}, "ground_state": {"method": "r²SCAN", "program": "our DFT code", "energy_above_hull_meV_per_atom": 27, "magnetic_order": "none"}, "notes_on_the_results": {"notes": ["The remaining notes are on the crystal's structure and ground state.", "Another structure of this formula, one from Alexandria in space group P4/mmm too but with its atoms arranged differently, lies 6 meV per atom below the crystal."]}, "run_times": {"this_property": ["Our DFT code, r²SCAN single point with Bader charges (4 atoms, 3,630 k-points): 24 s on 4 vCPUs (AMD EPYC)."]}}